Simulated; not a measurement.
{"formula": "TlGeVI6", "space_group": "P312", "property": "magnetic ground state among collinear orders", "method": {"name": "r²SCAN+U+rVV10 (U = 1 eV on V)", "program": "dft", "known_error": "On oxides and halides with a U in our tests, it told rightly whether a magnet has a net moment or is an antiferromagnet in 158 of 184, missed measured ordered moments by 0.3 μB on average, and gave an order to 10 of 11 that really have none. Its competing phases and elements may have used any of our builds. Put on one zero, their energies agreed within 0.13 meV per atom in nine of ten, but about one magnetic run in fifty ended in another state."}, "notes": ["The moments are spins alone, and a site's is that within a sphere whose radius is about 0.4 of its atom's shortest bond.", "The values with spin–orbit coupling rest on a further run, with no atom moved and the spins started along c. All the others leave it out.", "In our tests on five chlorides and bromides, the gap in r²SCAN with a U was up to 1.5 eV too narrow."], "caution": "Some of these results are doubtful; see the notes after them.", "values": {"magnetic_order": "antiferromagnetic", "kind_of_order_is_decided_in_this_method": true, "net_moment_μB_per_formula_unit": 0.0, "site_moments_μB": {"Ge": [0.1, -0.1], "V": [2.47, -2.47], "I": [0.07, -0.07]}, "with_spin_orbit": {"sizes_of_spin_moments_μB": {"V": 2.48}}, "without_it_on_the_same_k_points": {"sizes_of_spin_moments_μB": {"V": 2.47}}, "list_of_orders": [{"order": "the ground state's order (spins opposed in 1/4 of the V–V pairs at 7.35 Å)", "energy_meV_per_magnetic_atom": -1.4}, {"order": "spins opposed in 1/8 of the V–V pairs at 7.35 Å", "energy_meV_per_magnetic_atom": -0.6}, {"order": "parallel spins", "energy_meV_per_magnetic_atom": 0}, {"order": "spins opposed in half of the V–V pairs at 7.35 Å", "energy_meV_per_magnetic_atom": 35}]}, "structure": {"cell": {"a": 7.356, "c": 7.347}, "sites": [["Tl", "1a", 0, 0, 0], ["Ge", "1d", "1/3", "2/3", 0.5], ["V", "1f", "2/3", "1/3", 0.5], ["I", "6l", 0.3699, 0.0074, 0.278]], "relaxed_in": "r²SCAN+U+rVV10 (U = 1 eV on V)", "starting_structure": "a calculated one from the Alexandria database"}, "ground_state": {"method": "r²SCAN+U+rVV10", "program": "dft", "energy_above_hull_meV_per_atom": 74}, "notes_on_the_results": {"notes": ["By their coarse meshes of k-points, the list's energies can be several meV off.", "Spins are opposed in 1/4 of the V–V pairs at 7.35 Å and in all at 10.40 Å. The spins form alternating (001) layers, 7.3 Å apart. With its spins parallel, the net moment is 2.01 μB per formula unit, which counts the spin outside the spheres too.", "This is the lowest state found from seven collinear starts. The list's distances and energies, per V, are from rougher runs with fewer k-points, on the structure relaxed from parallel spins. With the full k-points, and relaxed only where that promised a gain, this state lies 1.4 meV per V below parallel spins. Relaxing this order promised next to no gain, so its structure is the one to which the parallel start relaxed. The list leaves out further states, from +62 up.", "The electrons with a U may settle in several states, and this is the lowest that a search found in this cell. A run that starts from free atoms' orbitals, with high parallel spins, ends instead in a metal. That lies 5 meV per atom above the lowest state that a search of the orbitals finds, with both on a starting guess that a learned potential had relaxed and DFT hadn't.", "The ground state's band edges weren't searched for again with spin–orbit coupling, so its gap with that may be too wide."]}}